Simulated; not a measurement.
{"formula": "La4IrPTe2", "space_group": "P2/m", "property": "Mössbauer parameters", "of": {"nucleus": "193Ir"}, "method": {"name": "r²SCAN+rVV10", "program": "dft", "known_error": "These runs use's own PAW data, which differ from the ground state's."}, "notes": ["Spin–orbit coupling is left out, which can move the gradients at and beside Ir and Te. In our tests it moved some heavy elements' by next to nothing, and Bi's in Bi₂Se₃ by over half."], "values": {"sites": {"Ir": {"isomer_shift_mm_per_s": 3.64, "quadrupole_splitting_mm_per_s": 5.71, "Vzz_1e21_V_per_m2": 36.9, "asymmetry": 0.15, "Vzz_axis": "towards a neighbouring La"}}}, "structure": {"cell": {"a": 7.527, "b": 4.342, "c": 7.842, "beta": 107.46}, "sites": [["La", "2m", 0.2471, 0, 0.7917], ["La", "2n", 0.2385, 0.5, 0.2162], ["Ir", "1a", 0, 0, 0], ["P", "1e", 0.5, 0.5, 0], ["Te", "1f", 0, 0.5, 0.5], ["Te", "1g", 0.5, 0, 0.5]], "relaxed_in": "r²SCAN+rVV10", "starting_structure": "a calculated one from the Alexandria database"}, "ground_state": {"method": "r²SCAN+rVV10", "program": "dft", "energy_above_hull_meV_per_atom": 35, "magnetic_order": "none"}, "notes_on_the_results": {"notes": ["The parameters are for atoms at rest. Velocities are for the γ ray of 73 keV. The splitting has the sign of eQVzz, for the ground level's tabulated quadrupole moment Q of +751 mb (Stone, IAEA, INDC(NDS)-0833, 2021).", "By Löwdin's projections in the DFT code, Ir's d orbitals hold 8.15 electrons, and dxy + dx²−y² − (dxz + dyz)/2 − dz² is +0.10, with z along the axis of Vzz. These counts move charge from anions to cations, so they compare only between sites with like neighbours, and to about 0.03 electron. A positive imbalance makes Vzz more positive, but uneven p orbitals, which aren't counted, often outweigh it.", "The isomer shift is against Ir metal, from the density at the nucleus by a straight line that is fitted to the measured shifts of 7 sites. So few sites make the known error itself unsure, and five of them are complex ions, which we calculated in salts of our own choice."]}, "run_times": {"this_property": ["r²SCAN+rVV10 single point with electric field gradients (8 atoms, 1,620 k-points): 95 s on 16 vCPUs (Intel Xeon).", "r²SCAN+rVV10 single point with electric field gradients on a coarser k-mesh as a check (8 atoms, 784 k-points): 2.8 min on 4 vCPUs (Intel Xeon).", "r²SCAN+rVV10 single point (8 atoms, 384 k-points): 24 s on 16 vCPUs (AMD EPYC).", "Together these used 43 vCPU-minutes."]}}